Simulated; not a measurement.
{"formula": "CrSnMoO6", "space_group": "P4_2nm", "property": "refractive index and optical absorption", "method": {"name": "r²SCAN+U by independent particles, moved to HSE06's gap, without excitons, local fields, phonons or spin–orbit coupling", "program": "dft", "known_error": "We have no test on magnets, and in our tests on 54 other crystals with direct gaps over 1.2 eV, it missed the refractive index measured below the gap by 3% on average."}, "notes": ["Those differ slightly, which adds to the error of any difference between the runs, and can by itself fail a check.", "In a magnet one shift for all transitions is crude, and those within an ion's own shell, which colour many such crystals, are missing.", "Spin–orbit coupling, which is left out, may change the gap and this spectrum.", "The onsets share the error of HSE06's gap. In our tests on 44 magnetic insulators of 3d metals, HSE06 missed the measured gap, mostly an edge of absorption, by 0.7 eV on average, and was usually too wide.", "Coordinates of k are in the reciprocal axes of the conventional cell.", "The remaining notes are on the crystal's structure and ground state.", "The gap in r²SCAN+U may be too narrow, but a U on Mo or W can also open a gap in a crystal that is really a metal.", "r²SCAN+U can choose the wrong magnetic order, or give one to a crystal that really has none."], "caution": "Some of these results are doubtful; see the notes after them.", "structure": {"cell": {"a": 4.62, "c": 9.352}, "sites": [["Cr", "2a", 0, 0, 0], ["Sn", "2a", 0, 0, 0.3334], ["Mo", "2a", 0, 0, 0.6665], ["O", "4c", 0.1878, 0.1878, 0.8334], ["O", "4c", 0.1976, 0.1976, 0.5047], ["O", "4c", 0.2024, 0.2024, 0.1626]], "relaxed_in": "r²SCAN+U (U = 1 eV on Cr and 2.7 eV on Mo)", "starting_structure": "a calculated one from the Alexandria database"}, "values": {"refractive_index_at_long_wavelengths": 2.44, "electronic_permittivity": 5.95, "refractive_index_at_589_nm": 2.66, "refractive_index_at_589_nm_by_polarisation": {"across c": 2.57, "along c": 2.84}, "birefringence_at_long_wavelengths": 0.104, "birefringence_at_589_nm": 0.267, "abbe_number": null, "onset_of_direct_absorption_at_1_per_μm_eV": 1.89, "onset_above_band_gap_eV": 0.03, "onset_of_direct_absorption_at_10_per_μm_eV": 2.54, "direct_absorption_at_589_nm_per_μm": 4.3, "efficiency_of_an_ideal_solar_cell_0.5_μm_thick_by_direct_absorption_percent": 24.6}, "ground_state": {"method": "r²SCAN+U", "program": "dft", "energy_above_hull_meV_per_atom": 15, "magnetic_order": "ferromagnetic"}, "notes_on_the_results": {"notes": ["Every transition is moved up by 0.42 eV, which makes the least direct gap 1.89 eV, as in HSE06. The band gap in HSE06 is 1.86 eV, and without phonons nothing is absorbed between the two.", "The transition across r²SCAN+U's least direct gap, at a point near k = (0.5, 0.31, 0.5), is weak: its Kane energy 2|p|²/m is 0.01 eV, as a mean over polarisations (0.01 across c and 0.03 along c). The first transition at that point whose mean Kane energy is 1 eV or more lies 2.63 eV higher.", "Some polarisation reaches 1 per μm at 1.89 eV, and at 1.99 eV all of them do, a spread of 0.11 eV. By axis, it is first reached at 1.89 eV across c and 1.99 eV along c.", "Up to 9 eV, the mean ε₂, smoothed, has peaks of 3.6 at 2.7 eV, 5.9 at 4.8 eV and 5.7 at 6.7 eV.", "Light of 589 nm lies above the direct gap, so the index there is the real part of a complex one, which we haven't tested and which can change fast with the wavelength. The mean index rises by 0.1394 from 656 to 486 nm, for an Abbe number of 11.9, which doesn't count, since the crystal absorbs at or near those wavelengths.", "Sunlight (AM1.5G) offers 18.0 mA/cm² above the band gap of 1.86 eV, of which a film 500 nm thick on a mirror, with no reflection at its front, absorbs 17.2. With only the radiative loss of a perfect absorber with that gap, a film's efficiency would be 24.6%.", "HSE06 can hold up moments and open a false gap in a compound of a 4d or 5d metal that is really a metal, as many ruthenates and molybdates are.", "The remaining notes are on the crystal's structure and ground state.", "The gap depends on the magnetic order: on the k-points of the final runs in r²SCAN+U, an order with opposed spins at +1.6 meV per Cr or Mo atom has a gap about 0.4 eV wider than the given order's."]}, "run_times": {"this_property": ["HSE06 single point with band energies (18 atoms, 75 k-points, bands at 10 k-points, spin-polarised): 98 s on 16 vCPUs (AMD EPYC).", "PBEsol+U single point, 2 runs (18 atoms, 16 k-points, spin-polarised): 9 s each on 4 vCPUs (AMD EPYC).", "PBEsol+U search for the lowest filling of the orbitals (18 atoms, 16 k-points, spin-polarised, light settings): 29 s on 4 vCPUs (AMD EPYC).", "HSE06 single point with band energies (18 atoms, 75 k-points, bands at 10 k-points, spin-polarised): 5.4 min on 16 vCPUs (AMD EPYC).", "r²SCAN+U single point with independent-particle optics, 2 runs (18 atoms, 200 k-points, spin-polarised): 2.2 min (1 k-point for the optics, 43 empty bands) and 16 min (67 empty bands) on 4 vCPUs (AMD EPYC).", "Together these used 3.2 vCPU-hours."]}}